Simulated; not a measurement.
{"series": "Guests put into the same voids of amorphous TaN, in which only the guest changes", "guest": "Ru", "host": "amorphous TaN", "what": "One extra Ru atom, put in turn into each cell's roomiest void and the roomiest that lies 4.5 Å or more from that, and the lowest way that was found out of the place in which it comes to rest. That can be the site of a host atom, which it has pushed away. These are single hops, often uphill or with neighbours moving too, and not a path across the film.", "method": "Plane-wave PAW DFT in our DFT code, in neutral cells at the host's own lattice, with a Gaussian smearing of 0.1 eV and no vibrational terms. r²SCAN relaxed the atoms to about 0.025 eV/Å, and ran climbing-image elastic bands to 0.06, at the one k-point (¼, ¼, ¼) and without the program's default test that a top has only one unstable direction. Its energies are single points with a search for lower electronic states, on a shifted 2×2×2 mesh, with a smooth cutoff centred on 510 eV, and are extrapolated to no smearing. PBEsol and RPBE have the same structures, scaled to the host's volume in that functional, with no relaxation or search of their own, so a very low barrier can come out negative. They start from r²SCAN's state, or for a foreign guest from V to Ni afresh, with a moment on it.", "search": "The learned potential PET-MAD-S 1.6 let the guest fall, up to six times, to any lower state that it found within 2 Å or behind a barrier under 0.3 eV. It then pulled it in up to 16 directions until it rested in a well 2 Å or more away, and relaxed up to six of those paths. r²SCAN ran up to four of the lowest. From r²SCAN's start, the learned potential PET-MAD then made bands to up to 32 points around the guest, and r²SCAN ran up to three of the lowest. Where r²SCAN met a lower start, both searches proposed again from there, for up to six rounds in all. r²SCAN's lowest band from the last start that moves the guest 1.8 Å or more is given, with any that ends in a well preferred. In 1 of the voids a lower site or path from a second search for this guest was tried too, with more rounds from any lower start. Most other guests had no second search.", "definitions": "The solution energy is the cell's with the guest, less the host's and that of an atom of the guest's element. Where the host relaxed to a lower state once the guest was taken out, that state is the reference (host_settled_by_eV). The barrier is the path's top over its start, and the top over the element is the sum of those two. Any settling of the glass along the path counts in its top and end. Where the guest's resting place includes the chief moves of a still lower state, which the same cell reached once a guest was taken out in another run, that one is the reference (host_settled_in_another_run_by_eV). An element's reference is its crystal, relaxed in each functional: hexagonal close-packed Ru. A rate is (kT/h) exp(−barrier/kT), with that prefactor assumed, for a guest that is already at the start. It ignores the hop back, and so is no rate of diffusion. Neighbours lie within 0.45 Å of the sum of the two covalent radii. Charges and volumes are Bader's, and are null where the program warned of unstable basins at or beside the guest, and for Be, whose charges proved erratic. Moments are Hirshfeld's, and in a host that is otherwise no magnet a small one on the cell alone may be an artefact. atoms_near lists those within 3.6 Å of the guest, by their x, y and z from it in Å. band is at the one k-point, and gives each image's distance of the guest from its start in Å, and its energy in eV. Of the other bands, an unfinished one was usually stopped as too high, so its top is no saddle, and one to no well ends under 0.05 eV below its top. band's_warnings are the program's own codes. estimated_change_at_a_relaxed_volume_eV comes from the pressures and the bulk modulus, and isn't included in any value.", "lab_check": "This missed its check. It rests on three loose measurements of Cu's activation energy, with a mark of 25% on average. The last probably includes the energy of solution, and our mean top over the element is 58% under it. We found no value that we could use for amorphous Ta–N, Ta–Si–N, Ti–Si–N, W–N or a carbide. In 32 scored cases in metallic glasses the same barrier was on average 53% off, and too low in all. So these single hops' barriers and rates shouldn't be taken for those of long-range diffusion. No solution energy was checked.", "known_errors": "Sites differ, so in nitrides and carbides a case's mean solution energy has a standard error of about 0.24 eV (34% of its typical size), and its mean barrier one of 0.23 eV (18%). In other hosts those are 0.16 eV (26%) and 0.18 eV (16%). A missed path leaves a barrier too high, and a missed site leaves a solution energy too high and usually its barrier too low. A settling of the glass that no run exposed counts as binding, and leaves a solution energy too low. The later rounds of the search lowered the first round's top by over 0.1 eV in 161 of 791 voids. In 5% of hops the motion across the top is chiefly the host's, so the barrier of the guest's own step may differ. In 15 cases, a search twice as hard from another seed moved 90 solution energies by a mean of 0.24 eV (31% of their mean size): 22 down and 14 up by over 0.1 eV, and at worst by 2.0. It moved 88 barriers by a mean of 0.29 eV (22% of their mean size): 22 down and 24 up by over 0.1 eV, and at worst by 2.5. It moved those 15 cases' mean barriers by a mean of 0.16 eV (12% of their mean size). Going from the one k-point to the mesh moved 1309 barriers of voids and vacancies by a mean of 0.05 eV (5% of their mean size), and a 3×3×3 mesh then moved 16 voids' barriers by a mean of 0.02 eV (1% of their mean size). VASP's r²SCAN, on the same structures, differed from 23 barriers by a mean of 0.005 eV (0.5% of their mean size). The test of a top's order left 13 voids' barriers unchanged, 12 of them in metallic glasses. Three more, in trial cells of nitrides, gave no comparison, as the repeat found a lower start. No larger cell was tried.", "the_host": {"cells": "3 periodic cells with no surface, chosen from four or five for a low energy and no strong Bragg peak, though so small a cell can be partly ordered or demixed. Learned potentials quenched them from the melt (NEP89, under 1 GPa, at about 600 K/ps; PET-MAD-S 1.6 at about 300 K/ps), with springs to keep hot anions from pairing. The learned PET-MAD-S 1.6 annealed each briefly and kept whichever of 430 or more local disturbances, swaps of unlike atoms among them, lowered it, and r²SCAN relaxed it to about zero stress. Such a glass can still settle further, and a deposited film can be more porous, less pure or crystalline.", "atoms_in_a_cell": {"N": 56, "Ta": 56}, "in_r²SCAN_without_spin": {"density_g_cm3": 13.41, "one_cell's_rough_bulk_modulus_GPa": 250, "states_at_the_Fermi_level_per_eV_and_atom": 0.26, "mean_Bader_charges_e": {"N": -1.7, "Ta": 1.7}}}, "over_the_voids": {"solution_energy_eV": {"count": 6, "mean": {"PBEsol": 0.58, "RPBE": 0.95}, "r²SCAN's_standard_error": 0.28, "methods'_agreement_beyond_0.05_eV": {"on_each_member's_sign": {"agree": 6, "disagree": 0}, "on_each_pair's_order": {"agree": 14, "disagree": 0, "too_close_to_tell": 1}}}, "barrier_eV": {"count": 6, "mean": {"r²SCAN": 1.61, "PBEsol": 1.69, "RPBE": 1.45}, "r²SCAN's_range": [0.45], "r²SCAN's_standard_error": 0.47, "methods'_agreement_beyond_0.05_eV": {"on_each_member's_sign": {"agree": 6, "disagree": 0}, "on_each_pair's_order": {"agree": 14, "disagree": 1}}}, "top_over_the_element_eV": {"count": 6, "mean": {"r²SCAN": 2.45, "PBEsol": 2.27, "RPBE": 2.4}, "r²SCAN's_standard_error": 0.29, "methods'_agreement_beyond_0.05_eV": {"on_each_member's_sign": {"agree": 6, "disagree": 0}, "on_each_pair's_order": {"agree": 13, "disagree": 1, "too_close_to_tell": 1}}}}, "voids": [{"cell": 1, "solution_energy_eV": {"r²SCAN": 0.85, "PBEsol": 0.54, "RPBE": 0.76}, "barrier_eV": {"r²SCAN": 1.78, "PBEsol": 1.95, "RPBE": 1.71}, "top_over_the_element_eV": {"r²SCAN": 2.63, "PBEsol": 2.49, "RPBE": 2.47}, "end_over_start_eV": {"r²SCAN": 1.59, "PBEsol": 1.92, "RPBE": 1.59}, "log10_of_the_hop's_rate_per_s": {"100 °C": {"r²SCAN": -11.1, "PBEsol": -13.5, "RPBE": -10.1, "spread": 3.4}, "400 °C": {"r²SCAN": -0.1, "PBEsol": -1.5, "RPBE": 0.4, "spread": 1.9}}, "in_r²SCAN": {"start's_distance_from_the_void_Å": 0.5, "at_the_start": {"neighbours": {"N": {"count": 1, "shortest_Å": 2.18, "mean_Å": 2.18}, "Ta": {"count": 9, "shortest_Å": 2.51, "mean_Å": 2.92}}, "charge_e": -0.95, "volume_Å³": 20.0, "moment_μB": 0.0, "atoms_near": "N -2.07 -0.16 0.69; Ta 1.26 2.00 -0.82; Ta -1.89 1.54 -0.72; Ta -0.45 -0.11 -2.69; N -0.71 -2.73 0.28; Ta 0.72 -2.46 -1.28; Ta -2.23 -1.74 -0.80; Ta -1.40 -1.67 2.06; N 2.03 -2.18 0.46; N -0.47 0.04 3.07; Ta 1.15 1.51 2.58; Ta -1.89 1.32 2.23; Ta 3.11 -0.74 -0.71; N 1.65 -1.09 -2.64; N 2.32 2.20 0.89; N -0.57 3.21 -0.83; N -0.94 -2.23 -2.53; N 0.80 1.65 -3.01; N -0.39 2.84 2.17"}, "host_atoms_displaced_over_1_Å_at_the_start": {"N": 1}, "rise_in_the_cell's_pressure_on_insertion_GPa": 0.84, "estimated_change_at_a_relaxed_volume_eV": {"solution_energy": -0.01, "barrier": -0.06}, "at_the_top": {"neighbours": {"N": {"count": 2, "shortest_Å": 2.15, "mean_Å": 2.19}, "Ta": {"count": 9, "shortest_Å": 2.37, "mean_Å": 3.0}}, "charge_e": -0.63, "volume_Å³": 19.6, "moment_μB": 0.0, "atoms_near": "N 0.08 -2.15 -0.10; N 0.85 0.76 1.92; Ta 1.49 0.23 -1.83; Ta 1.94 -0.94 1.37; Ta -1.06 -1.51 -1.95; Ta -0.58 -0.52 2.84; Ta -0.43 2.40 1.86; N -2.49 -1.79 -0.57; N -2.07 0.90 2.23; N 0.55 3.13 0.22; Ta -0.09 2.81 -1.67; Ta -2.93 -0.83 1.19; Ta 2.32 2.07 1.05; N 0.01 -0.31 -3.42; N 2.12 -1.69 -2.22; N 0.67 -2.30 2.57; Ta 1.55 -3.08 -0.93"}, "moving_most_across_the_top": "Ta, 2.6 Å from the guest", "at_the_end": {"neighbours": {"N": {"count": 2, "shortest_Å": 2.07, "mean_Å": 2.09}, "Ta": {"count": 9, "shortest_Å": 2.37, "mean_Å": 3.0}}, "charge_e": -0.53, "volume_Å³": 19.7, "moment_μB": 0.0}, "jump_Å": 2.34, "neighbours_left_behind": 6, "other_atoms_that_moved_over_1_Å": ["N 1.2"], "band": [[0.0, 0.0], [0.4, 0.35], [1.1, 1.11], [1.5, 1.52], [1.7, 1.77], [2.0, 1.82], [2.2, 1.74], [2.3, 1.65]], "other_bands'_tops_eV": ["2.90 (unfinished)", "3.67 (unfinished)", "4.92 (unfinished)"], "moved_with_spin": false, "rise_in_the_cell's_pressure_from_start_to_top_GPa": 1.23}}, {"cell": 1, "solution_energy_eV": {"RPBE": -0.24}, "barrier_eV": {"PBEsol": 3.72, "RPBE": 3.27}, "top_over_the_element_eV": {"PBEsol": 3.07, "RPBE": 3.02}, "end_over_start_eV": {"PBEsol": 3.12, "RPBE": 2.37}, "log10_of_the_hop's_rate_per_s": {"100 °C": {"r²SCAN": -37.2, "PBEsol": -37.3, "RPBE": -31.2, "spread": 6.1}, "400 °C": {"r²SCAN": -14.6, "PBEsol": -14.7, "RPBE": -11.3, "spread": 3.4}}, "host_settled_by_eV": {"r²SCAN": 0.23}, "in_r²SCAN": {"start's_distance_from_the_void_Å": 0.4, "at_the_start": {"neighbours": {"N": {"count": 3, "shortest_Å": 2.05, "mean_Å": 2.09}, "Ta": {"count": 8, "shortest_Å": 2.59, "mean_Å": 2.91}}, "charge_e": -0.29, "volume_Å³": 17.0, "moment_μB": 0.0}, "host_atoms_displaced_over_1_Å_at_the_start": {}, "rise_in_the_cell's_pressure_on_insertion_GPa": 0.98, "estimated_change_at_a_relaxed_volume_eV": {"solution_energy": -0.03, "barrier": -0.06}, "at_the_top": {"neighbours": {"N": {"count": 1, "shortest_Å": 2.14, "mean_Å": 2.14}, "Ta": {"count": 9, "shortest_Å": 2.31, "mean_Å": 2.94}}, "charge_e": -0.62, "volume_Å³": 18.2, "moment_μB": 0.0}, "moving_most_across_the_top": "N, 2.1 Å from the guest", "at_the_end": {"neighbours": {"N": {"count": 2, "shortest_Å": 2.18, "mean_Å": 2.19}, "Ta": {"count": 7, "shortest_Å": 2.48, "mean_Å": 2.78}}, "charge_e": -0.87, "volume_Å³": 20.6, "moment_μB": 0.0}, "jump_Å": 2.72, "neighbours_left_behind": 7, "other_atoms_that_moved_over_1_Å": ["N 2.1", "Ta 1.4", "N 1.1"], "band": [[0.0, 0.0], [0.1, 0.09], [0.5, 1.11], [1.0, 1.23], [1.2, 1.74], [1.6, 2.96], [2.0, 3.5], [2.4, 3.21], [2.6, 3.02], [2.7, 2.73], [2.7, 2.6]], "other_bands'_tops_eV": ["3.82", "3.74 (unfinished)", "3.98 (unfinished)", "4.11 (unfinished)", "4.46 (unfinished)"], "moved_with_spin": false, "rise_in_the_cell's_pressure_from_start_to_top_GPa": 0.95}}, {"cell": 2, "doubts": ["Some of these results are doubtful; see the notes after them."], "solution_energy_eV": {"PBEsol": 0.33, "RPBE": 0.74}, "barrier_eV": {"PBEsol": 0.61}, "top_over_the_element_eV": {"PBEsol": 0.94}, "end_over_start_eV": {"RPBE": 0.6}, "log10_of_the_hop's_rate_per_s": {"100 °C": {"r²SCAN": 3.7, "PBEsol": 4.6, "RPBE": 4.2, "spread": 0.9}, "400 °C": {"r²SCAN": 8.0, "PBEsol": 8.6, "RPBE": 8.3, "spread": 0.6}}, "in_r²SCAN": {"start's_distance_from_the_void_Å": 2.9, "at_the_start": {"neighbours": {"N": {"count": 3, "shortest_Å": 2.13, "mean_Å": 2.17}, "Ta": {"count": 8, "shortest_Å": 2.53, "mean_Å": 2.9}}, "charge_e": -0.25, "volume_Å³": 17.5, "moment_μB": 0.0}, "host_atoms_displaced_over_1_Å_at_the_start": {}, "rise_in_the_cell's_pressure_on_insertion_GPa": 1.12, "estimated_change_at_a_relaxed_volume_eV": {"solution_energy": -0.03, "barrier": 0.01}, "at_the_top": {"neighbours": {"N": {"count": 3, "shortest_Å": 2.08, "mean_Å": 2.13}, "Ta": {"count": 8, "shortest_Å": 2.53, "mean_Å": 3.02}}, "charge_e": -0.01, "volume_Å³": 17.9, "moment_μB": 0.0, "atoms_near": "N 1.37 0.90 1.28; N -0.88 -1.75 0.75; N -0.33 -1.06 -1.92; Ta 1.54 -1.17 1.63; Ta 2.55 1.11 -0.46; Ta -2.18 -1.59 -0.99; Ta 0.41 -2.76 -0.80; Ta 0.46 2.70 1.03; N -1.76 2.32 0.39; N 1.20 2.59 -1.08; Ta 1.55 -0.58 -2.83; Ta -2.43 1.23 2.00; N -2.93 0.25 -1.68; N 3.00 -0.60 -1.48; Ta -1.33 0.39 -3.14; N 2.43 -2.60 0.39"}, "moving_most_across_the_top": "the guest", "at_the_end": {"neighbours": {"N": {"count": 3, "shortest_Å": 2.1, "mean_Å": 2.14}, "Ta": {"count": 7, "shortest_Å": 2.55, "mean_Å": 2.86}}, "charge_e": -0.07, "volume_Å³": 17.2, "moment_μB": 0.0}, "jump_Å": 2.67, "neighbours_left_behind": 7, "other_atoms_that_moved_over_1_Å": ["N 1.7"], "band": [[0.0, 0.0], [0.1, 0.37], [0.0, 0.37], [0.1, 0.03], [0.5, 0.26], [0.9, 0.49], [1.4, 0.48], [1.8, 0.6], [2.3, 0.69], [2.7, 0.63]], "other_bands'_tops_eV": ["1.51", "2.60 (unfinished)", "3.87 (unfinished)", "2.02 (unfinished)"], "moved_with_spin": false, "rise_in_the_cell's_pressure_from_start_to_top_GPa": -0.16}, "notes_on_the_results": {"doubts": ["The end lies under 0.05 eV below the top, on the band or in the single points, so the guest may fall straight back."]}}, {"cell": 2, "solution_energy_eV": {"PBEsol": 1.29, "RPBE": 1.74}, "barrier_eV": {"r²SCAN": 0.45, "PBEsol": 0.5, "RPBE": 0.4}, "top_over_the_element_eV": {"r²SCAN": 2.01, "PBEsol": 1.79, "RPBE": 2.15}, "end_over_start_eV": {"r²SCAN": 0.36, "PBEsol": 0.27, "RPBE": 0.25}, "log10_of_the_hop's_rate_per_s": {"100 °C": {"r²SCAN": 6.9, "PBEsol": 6.2, "RPBE": 7.4, "spread": 1.2}, "400 °C": {"r²SCAN": 9.8, "PBEsol": 9.4, "RPBE": 10.1, "spread": 0.7}}, "in_r²SCAN": {"start's_distance_from_the_void_Å": 0.6, "at_the_start": {"neighbours": {"N": {"count": 4, "shortest_Å": 2.01, "mean_Å": 2.2}, "Ta": {"count": 9, "shortest_Å": 2.55, "mean_Å": 2.97}}, "charge_e": 0.1, "volume_Å³": 15.5, "moment_μB": 0.0}, "host_atoms_displaced_over_1_Å_at_the_start": {}, "rise_in_the_cell's_pressure_on_insertion_GPa": 0.65, "estimated_change_at_a_relaxed_volume_eV": {"solution_energy": -0.01, "barrier": 0.01}, "at_the_top": {"neighbours": {"N": {"count": 3, "shortest_Å": 2.18, "mean_Å": 2.24}, "Ta": {"count": 10, "shortest_Å": 2.55, "mean_Å": 3.06}}, "charge_e": -0.13, "volume_Å³": 17.1, "moment_μB": 0.0}, "moving_most_across_the_top": "the guest", "at_the_end": {"neighbours": {"N": {"count": 4, "shortest_Å": 2.02, "mean_Å": 2.18}, "Ta": {"count": 8, "shortest_Å": 2.56, "mean_Å": 2.96}}, "charge_e": 0.0, "volume_Å³": 16.9, "moment_μB": 0.0}, "jump_Å": 3.07, "neighbours_left_behind": 10, "other_atoms_that_moved_over_1_Å": [], "band": [[0.0, 0.0], [0.2, 0.2], [0.6, 0.43], [0.9, 0.54], [1.4, 0.25], [1.7, 0.2], [2.1, 0.28], [2.5, 0.0], [2.5, 0.46], [2.8, 0.42], [3.1, 0.44]], "band's_warnings": ["neb_end_point"], "other_bands'_tops_eV": ["0.54", "0.54", "1.88 (unfinished)", "1.94 (unfinished)", "2.01 (unfinished)"], "moved_with_spin": false, "rise_in_the_cell's_pressure_from_start_to_top_GPa": -0.24}}, {"cell": 3, "solution_energy_eV": {"PBEsol": 1.21, "RPBE": 1.63}, "barrier_eV": {"PBEsol": 1.5, "RPBE": 1.39}, "top_over_the_element_eV": {"PBEsol": 2.7, "RPBE": 3.02}, "end_over_start_eV": {"PBEsol": 0.15, "RPBE": -0.02}, "log10_of_the_hop's_rate_per_s": {"100 °C": {"r²SCAN": -8.3, "PBEsol": -7.3, "RPBE": -5.9, "spread": 2.4}, "400 °C": {"r²SCAN": 1.4, "PBEsol": 1.9, "RPBE": 2.7, "spread": 1.3}}, "in_r²SCAN": {"start's_distance_from_the_void_Å": 1.0, "at_the_start": {"neighbours": {"N": {"count": 4, "shortest_Å": 2.0, "mean_Å": 2.13}, "Ta": {"count": 9, "shortest_Å": 2.73, "mean_Å": 3.01}}, "charge_e": 0.21, "volume_Å³": 15.6, "moment_μB": 0.0, "atoms_near": "N 0.95 -1.13 -1.35; N -0.47 1.36 1.46; N 0.69 1.69 -1.13; N -0.69 -1.99 0.93; Ta -1.10 -0.63 2.42; Ta 1.32 -2.35 0.44; Ta 2.55 0.95 -0.35; Ta 1.49 0.90 2.31; Ta -2.46 1.37 0.87; Ta 0.73 0.44 -2.87; Ta 0.05 3.15 0.26; N -2.98 0.52 -0.93; N 3.10 -1.02 0.11; Ta -2.21 -0.56 -2.50; N -2.01 -2.40 -1.51; Ta -0.01 -2.59 -2.38; N -3.00 -0.26 1.92; N -1.27 1.23 -3.13"}, "host_atoms_displaced_over_1_Å_at_the_start": {}, "rise_in_the_cell's_pressure_on_insertion_GPa": 0.95, "estimated_change_at_a_relaxed_volume_eV": {"solution_energy": -0.02, "barrier": -0.01}, "at_the_top": {"neighbours": {"N": {"count": 3, "shortest_Å": 2.0, "mean_Å": 2.11}, "Ta": {"count": 10, "shortest_Å": 2.58, "mean_Å": 3.09}}, "charge_e": 0.06, "volume_Å³": 17.2, "moment_μB": 0.0}, "moving_most_across_the_top": "the guest", "at_the_end": {"neighbours": {"N": {"count": 3, "shortest_Å": 2.12, "mean_Å": 2.28}, "Ta": {"count": 9, "shortest_Å": 2.53, "mean_Å": 2.98}}, "charge_e": -0.19, "volume_Å³": 17.1, "moment_μB": 0.0}, "jump_Å": 2.1, "neighbours_left_behind": 7, "other_atoms_that_moved_over_1_Å": ["N 1.5"], "band": [[0.0, 0.0], [0.1, 0.19], [0.1, 0.4], [0.1, 0.43], [0.1, 0.71], [0.3, 1.32], [0.6, 1.55], [1.2, 1.27], [1.9, 0.37], [2.1, 0.27]], "other_bands'_tops_eV": ["1.65", "1.70", "1.93", "1.93 (unfinished)", "2.01 (unfinished)", "2.81 (unfinished)"], "moved_with_spin": false, "rise_in_the_cell's_pressure_from_start_to_top_GPa": 0.3}}, {"cell": 3, "solution_energy_eV": {"r²SCAN": 1.01, "PBEsol": 0.74, "RPBE": 1.07}, "barrier_eV": {"r²SCAN": 1.48, "PBEsol": 1.87, "RPBE": 1.3}, "top_over_the_element_eV": {"r²SCAN": 2.49, "PBEsol": 2.61, "RPBE": 2.37}, "end_over_start_eV": {"r²SCAN": 0.4, "PBEsol": 0.8, "RPBE": 0.21}, "log10_of_the_hop's_rate_per_s": {"100 °C": {"r²SCAN": -7.0, "PBEsol": -12.4, "RPBE": -4.6, "spread": 7.8}, "400 °C": {"r²SCAN": 2.1, "PBEsol": -0.9, "RPBE": 3.4, "spread": 4.3}}, "host_settled_in_another_run_by_eV": {"r²SCAN": 0.38}, "in_r²SCAN": {"start's_distance_from_the_void_Å": 0.9, "at_the_start": {"neighbours": {"N": {"count": 3, "shortest_Å": 2.01, "mean_Å": 2.09}, "Ta": {"count": 9, "shortest_Å": 2.59, "mean_Å": 2.97}}, "charge_e": -0.22, "volume_Å³": 16.5, "moment_μB": 0.0, "atoms_near": "N 1.97 -0.29 -0.30; N -1.27 0.47 -1.58; N -1.80 -0.35 1.17; Ta -1.99 1.66 0.09; Ta 1.56 -1.99 0.97; Ta -0.34 1.11 2.46; Ta 0.25 1.66 -2.18; Ta 1.74 -1.49 -1.94; Ta -1.40 -1.61 -2.14; Ta 2.61 1.06 1.17; N 1.98 2.34 -0.61; N 0.20 -2.82 -1.51; Ta -0.90 -1.61 2.83; N -1.08 2.88 1.50; N 1.64 0.42 -3.02; Ta 0.74 3.34 0.56; N -0.18 -3.15 1.46"}, "host_atoms_displaced_over_1_Å_at_the_start": {"N": 3}, "rise_in_the_cell's_pressure_on_insertion_GPa": 1.44, "estimated_change_at_a_relaxed_volume_eV": {"solution_energy": -0.05, "barrier": -0.14}, "at_the_top": {"neighbours": {"N": {"count": 2, "shortest_Å": 1.9, "mean_Å": 2.2}, "Ta": {"count": 8, "shortest_Å": 2.47, "mean_Å": 2.9}}, "charge_e": -0.37, "volume_Å³": 17.7, "moment_μB": 0.0, "atoms_near": "N -0.65 1.69 0.55; Ta -2.11 -1.27 -0.21; N 0.26 1.37 -2.09; N 1.16 -2.19 1.11; Ta -0.14 -0.65 -2.67; Ta 0.53 -0.66 2.62; N 1.54 -1.71 -1.78; Ta 2.73 -0.90 0.52; Ta -1.89 1.22 1.92; Ta 0.99 2.15 1.84; N -1.32 -2.14 -1.76; Ta 0.31 -3.04 -0.80; Ta -0.37 3.08 -0.75; N 3.14 0.55 -0.80"}, "moving_most_across_the_top": "the guest", "at_the_end": {"neighbours": {"N": {"count": 2, "shortest_Å": 1.98, "mean_Å": 2.02}, "Ta": {"count": 9, "shortest_Å": 2.52, "mean_Å": 2.92}}, "charge_e": -0.54, "volume_Å³": 17.7, "moment_μB": 0.0}, "jump_Å": 2.35, "neighbours_left_behind": 7, "other_atoms_that_moved_over_1_Å": [], "band": [[0.0, 0.0], [0.2, 0.03], [0.2, 0.07], [0.5, 0.61], [1.2, 1.12], [1.7, 1.4], [2.2, 0.49], [2.3, 0.38], [2.3, 0.49], [2.4, 0.25]], "band's_warnings": ["neb_end_point"], "other_bands'_tops_eV": ["1.56", "1.61", "1.81 (unfinished)", "1.92 (unfinished)"], "moved_with_spin": false, "rise_in_the_cell's_pressure_from_start_to_top_GPa": 1.59}}], "run_times": ["a search for paths on the learned potential PET-MAD-S 1.6 (113 atoms): 4,034 s on 16 vCPUs (Intel Xeon).", "r²SCAN relaxations and elastic bands in our DFT code, for a guest in a void, 13 runs (113 atoms): 43 to 117 s each on one H200.", "searches for saddles and their ends with the learned potential PET-MAD, and not DFT, 6 runs (113 atoms): 1,834 to 4,623 s each on 16 vCPUs (AMD EPYC, Intel Xeon).", "searches for lower electronic states, and single points in r²SCAN, PBEsol and RPBE, in our DFT code, 7 runs (112 to 113 atoms): 42 to 127 s each on one H200.", "a search for paths on the learned potential PET-MAD-S 1.6 (113 atoms): 1,260 s on 4 vCPUs (Intel Xeon).", "r²SCAN relaxations and elastic bands in our DFT code, for a guest in a void (113 atoms): 61 s on one H100.", "searches for lower electronic states, and single points in r²SCAN, PBEsol and RPBE, in our DFT code, 3 runs (112 to 113 atoms): 44 to 125 s each on one H100.", "r²SCAN relaxation of an element's crystal in our DFT code (2 atoms): 12 s on 8 vCPUs (AMD EPYC).", "PBEsol relaxation of an element's crystal in our DFT code (2 atoms): 9 s on 8 vCPUs (AMD EPYC).", "RPBE relaxation of an element's crystal in our DFT code (2 atoms): 8 s on 8 vCPUs (AMD EPYC)."]}